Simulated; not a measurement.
{"formula": "MgTe", "space_group": "P6_3/mmc", "property": "orbital make-up of the electronic states", "method": {"name": "r²SCAN+rVV10, with Löwdin's projections of the states", "program": "our DFT code", "known_error": "In our tests on 61 crystals, our DFT code and VASP agreed within 0.05 eV on a centre and 1 point on a share nine times in ten, but another choice of orbitals often changes a share by 10 to 60% of itself, and typically moves a centre by 0.1 eV, or by 0.3 for an early metal's d and 0.7 for a metal's p."}, "notes": ["Our DFT code projects the states on free atoms' orbitals, made orthogonal by Löwdin's method, and our own script averages over energy, so counts and shares are approximate.", "A shell's centre is the mean energy of the middle 80% of its filled states, over all its element's atoms, and its marks are the means around their 10% and 90% points. Its count includes its share of the bonds, so a formally empty shell has one too.", "Energies are from the valence-band top, and states are counted down to −17 eV. A shell may have gaps between its marks, so its centre is a mean and needn't be a level. Weight in a distant band can pull a mark far out, and the centre too.", "The shares of the highest filled and the lowest empty state are means over any states that are degenerate with them. Those within 0.3 eV can differ, since a flatter band nearby can outweigh that state.", "These states are calculated without spin–orbit coupling, which would split Te 5p.", "The remaining notes are on the crystal's structure and ground state.", "A crystal with this formula and space group has been made, but this one began from another, predicted structure, and needn't have the same arrangement of atoms.", "The gap in r²SCAN+rVV10 is typically 20 to 30% too narrow, by our tests.", "With spin–orbit coupling a gap in r²SCAN+rVV10 is usually too narrow, so it needn't be nearer the real one than the gap without."], "caution": "Some of these results are doubtful; see the notes after them.", "values": {"filled_shells": {"Te 5s": {"electrons_per_atom": 1.9, "centre_eV": -10.62, "lower_mark_eV": -11.2, "upper_mark_eV": -9.0}, "Te 5p": {"electrons_per_atom": 5.3, "centre_eV": -2.18, "lower_mark_eV": -4.2, "upper_mark_eV": -0.7}}, "shares_within_0.3_eV_of_the_valence_band_top_percent": {"Te 5p": 97, "the rest": 3}, "shares_within_0.3_eV_of_the_conduction_band_bottom_percent": {"Te 5p": 9, "Te 5s": 4, "the rest": 87}, "shares_of_the_highest_filled_state_percent": {"Te 5p": 98, "the rest": 2}, "shares_of_the_lowest_empty_state_percent": {"Te 5p": 5, "Te 5s": 4, "the rest": 91}}, "structure": {"cell": {"a": 4.192, "c": 13.668}, "sites": [["Mg", "4f", "1/3", "2/3", 0.6247], ["Te", "2a", 0, 0, 0], ["Te", "2c", "1/3", "2/3", 0.25]], "relaxed_in": "r²SCAN+rVV10", "starting_structure": "a calculated one from the Open Quantum Materials Database"}, "ground_state": {"method": "r²SCAN+rVV10", "program": "our DFT code", "energy_above_hull_meV_per_atom": 27, "magnetic_order": "none"}, "notes_on_the_results": {"notes": ["The rest of the states lies in shells that aren't named, such as most elements' outer s, or in no orbital, as between the atoms. At the conduction-band bottom it is so large that the named shells are a poor description. Most metals' empty p shells aren't projected on, so their neighbours' counts and shares take in part of that weight.", "The remaining notes are on the crystal's structure and ground state.", "The crystal lies 27 meV per atom above another structure of this formula, a measured one (COD 1538744) in space group P6_3mc."]}, "run_times": {"this_property": ["Our DFT code, r²SCAN+rVV10 single point with density of states (8 atoms, 147 k-points, 900-point k-mesh for the density of states): 10 s on 16 vCPUs (Intel Xeon)."]}}